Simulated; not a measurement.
{"formula": "Na(CH4ON2)Cl·H2O", "space_group": "C2", "property": "lattice thermal conductivity", "of": {"temperature_K": 300}, "method": {"name": "the phonons' Boltzmann equation with three-phonon, four-phonon and isotope scattering, and wave-like tunnelling between branches, on forces from r²SCAN+rVV10", "program": "The DFT code, phono3py 4.13 and FourPhonon 1.3, with our own scripts for the force constants", "known_error": "In our tests near 300 K, some in PBEsol, crystals that were too anharmonic for this method or had imaginary modes came out at 0.3 to 4 times the measured value."}, "notes": ["An element's sites are numbered in the order in which the structure lists them.", "Wavevectors q are in the reciprocal axes of the conventional cell.", "The remaining notes are on the crystal's structure and ground state.", "The gap in r²SCAN+rVV10 is typically 20 to 30% too narrow, by our tests."], "caution": "Some of these results are doubtful; see the notes after them.", "structure": {"cell": {"a": 18.275, "b": 5.074, "c": 6.353, "beta": 109.27}, "sites": [["Na", "4c", 0, 0, 0.2379], ["C", "4c", 0.1622, 0.7943, 0.1704], ["O", "2a", 0, 0.3517, 0], ["O", "2b", 0, 0.6836, 0.5], ["O", "4c", 0.0895, 0.8001, 0.0839], ["N", "4c", 0.1976, 0.6233, 0.3338], ["N", "4c", 0.2073, 0.963, 0.105], ["H", "4c", 0.0433, 0.4763, 0.0413], ["H", "4c", 0.0441, 0.563, 0.5461], ["H", "4c", 0.165, 0.4971, 0.389], ["H", "4c", 0.1823, 0.0683, 0.9642], ["H", "4c", 0.2559, 0.6006, 0.3861], ["H", "4c", 0.2343, 0.4527, 0.8289], ["Cl", "4c", 0.117, 0.2161, 0.6066]], "relaxed_in": "r²SCAN+rVV10", "starting_structure": "a measured one from the Crystallography Open Database"}, "values": {"conductivity_W_per_m_K": null}, "ground_state": {"method": "r²SCAN+rVV10", "program": "dft", "energy_above_hull_meV_per_atom": 20, "magnetic_order": "none"}, "notes_on_the_results": {"notes": ["The conductivity isn't settled, since at 300 K the calculated widths of its phonons are on average 62.5% of their frequencies, counting none as over 100%, and we trust this perturbation theory only up to 8%. Without four-phonon scattering, whose calculated rates are unsure once they are so high, the mean width would be 9.0%. The fitted force constants give no imaginary phonon.", "Much of the heat would pass by tunnelling between modes, which this method overestimates in a crystal of weakly bound layers, chains or molecules. The solution itself came to 2.12 W/(m K), as a mean over directions. That and the figures below may be far off, and count as no values. In our tests, crystals that were too anharmonic mostly came out at 0.4 to 0.9 times their measured conductivities, but CuI at 4 times. The force constants were fitted to the forces in 142 randomly displaced supercells, with Born charges found by perturbation theory with r²SCAN.", "By direction, the solution came to 3.10 W/(m K) along a, 1.75 along b and 1.22 along c, and its principal values are 1.22, 1.75 and 3.39. The lowest lies 2° from c. The lowest isn't settled, since much of it is tunnelling between modes, which this method overestimates across weakly bound layers or chains. The middle principal value, 1.75, may be too high, since 99% of it is tunnelling between modes, which this method overestimates across weakly bound chains or molecules.", "The heat capacity is 2.00 MJ/(m³ K). In displacements as large as classical thermal motion's, the cubic forces are 17% of the harmonic ones. The strongest bonds set that figure, which says little of a loosely held atom. Over all the modes, most of which carry little heat, the phonons' widths are on average 62.5% of their frequencies, and would be 9.0% without four-phonon scattering. Four-phonon collisions make 71% of the scattering of those that carry the heat.", "Half of the heat is carried by phonons below 101 cm⁻¹, and nine tenths below 310, in a spectrum that reaches 3612 and whose widest gap runs from 1731 to 3427. Half is carried by free paths of over 0.27 nm, in modes that hold 2.3% of the heat capacity. Half is carried by phonons that are faster than 1.4 km/s, and half by those that live longer than 0.20 ps. These medians follow whichever modes still carry the heat, so more scattering can raise them.", "By frequency, in steps of 50 cm⁻¹ from zero, the shares of the heat are 41, 8, 15, 11, 7, 4 and 11%, with 3% above 350. By branch, counted from the lowest at each wavevector, the first 6 carry 12, 14, 15, 0, 2 and 0%, and the other 72 together 55%.", "These are the 8 modes with the largest shares of the heat on this mesh of 210 wavevectors, each with its number of equivalent wavevectors, its frequency, speed and lifetime, and their joint share: branch 3 at q = (1/3, 0, 0), ×2, 38 cm⁻¹, 5.7 km/s, 0.83 ps, 10.8%; branch 2 at q = (0, 0, 1/5), ×2, 29 cm⁻¹, 2.6 km/s, 1.2 ps, 6.0%; branch 2 at q = (1/3, 0, −1/5), ×2, 27 cm⁻¹, 2.5 km/s, 0.66 ps, 3.1%; branch 1 at q = (1/3, 0, 0), ×2, 9 cm⁻¹, 1.9 km/s, 1.4 ps, 1.9%; branch 1 at q = (0, 0, 1/5), ×2, 25 cm⁻¹, 2.0 km/s, 0.59 ps, 1.7%; branch 3 at q = (1/3, 0, −1/5), ×2, 39 cm⁻¹, 3.1 km/s, 0.23 ps, 1.6%; branch 3 at q = (0, 0, 1/5), ×2, 46 cm⁻¹, 3.7 km/s, 0.15 ps, 1.5%; branch 1 at q = (0, 1/7, 0), ×2, 13 cm⁻¹, 1.5 km/s, 0.90 ps, 1.4%. The modes nearest Γ also stand for the longer waves that the mesh misses, so their shares, and those of the lowest frequencies, depend on the mesh. The four-phonon rates are sampled at random, so the lifetime and share of a mode that is scattered mostly that way can be far off.", "It would be 15% higher without four-phonon scattering, the same with one isotope of each element, and the same by relaxation times, which treat every collision as resisting the flow. Tunnelling between modes gives 98% of it, or 2.1 W/(m K), which is left out of the shares of the heat above. In grains of 100 nm, whose walls scatter every phonon, it is 2.12 W/(m K), or 100% as much. That includes 2.1 W/(m K) of tunnelling, which was calculated again with the walls' scattering added to the modes' widths. Of the heat in those grains, tunnelling aside, half is carried below 102 cm⁻¹ and nine tenths below 310, and the lowest three branches carry 41%. Tunnelling isn't calculated again for the mean values without four-phonon scattering and with one isotope of each element, but is held at 2.1 W/(m K).", "By the fitted force constants, the lowest optical mode at Γ is 64 cm⁻¹, with 85% of its kinetic energy on N (56% on N1 and 29% on N2) and 11% on H; and the lowest mode of the waves that double the cell, at the zone-boundary point q = (1, 0, 0), is 26 cm⁻¹, moving the atoms mostly along b, with 31% of its kinetic energy on Cl, 30% on O (15% on O3) and 23% on Na. Under 40 cm⁻¹ the fit can be off by tens of cm⁻¹, and can hide a weak instability. A mode can be low because its atoms are heavy, so these shares needn't show which atom is held most loosely.", "At 300 K its phonons are strongly damped. Heat then also shifts their frequencies, which is left out, and can change the value by a third or more. The widths and the four-phonon share may be too high, and the conductivity too low, since the crystal has stiff bonds, with phonons up to 3612 cm⁻¹, and where such bonds swing, as in a molecular ion, this method can overstate four-phonon scattering. Hydrogen's zero-point motion is large, and its effect on the force constants is left out. In our test, r²SCAN gave LiH 1.5 times its measured conductivity, and NaH 3 times a pressed pellet's.", "In its harmonic spectrum, by frozen waves, a mode at Γ or on the zone's boundary is too soft, beside the calculation's noise, to be sure of its frequency or that it's real.", "The remaining notes are on the crystal's structure and ground state.", "Its volume ends 6% smaller than in the measured structure from which it began. The calculation leaves out thermal and zero-point expansion."]}, "run_times": {"this_property": ["Drawing of randomly displaced supercells: 5 s on 4 vCPUs (AMD EPYC).", "r²SCAN+rVV10 single point, 142 runs: from 4 s (130 atoms, 2 k-points) to 19 s (130 atoms, 4 k-points) on 16 vCPUs, summing to 22 min.", "r²SCAN+rVV10 single point, 4 runs (78 atoms, 2 k-points): 13 to 14 s each on 4 vCPUs (AMD EPYC), summing to 55 s.", "r²SCAN DFPT permittivity and Born charges with their ground state (26 atoms, 36 k-points, further k-points of its own for the field's response): 12 s on 16 vCPUs (AMD EPYC).", "phono3py and FourPhonon, phonon Boltzmann transport with three-phonon scattering and randomly sampled four-phonon processes, after a fit of force constants to given forces (26 atoms, 210 three-phonon q-points): 20 min on 16 vCPUs (AMD EPYC).", "Together these used 11 vCPU-hours."]}}